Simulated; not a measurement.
{"formula": "Na2CaP2S6·8H2O", "space_group": "C2/c", "property": "electric field gradients and quadrupole couplings", "method": {"name": "r²SCAN+rVV10", "program": "dft", "known_error": "In our tests on 74 crystals, 83 quadrupole couplings of various elements lay typically 10% from the measured ones, and within 25% four times in five, though small ones can be far off."}, "notes": ["The gradients are for atoms at rest. Vzz is the tensor's principal value of largest size. A coupling is the size of eQVzz/h, for the isotope's tabulated quadrupole moment Q (Stone, IAEA, INDC(NDS)-0833, 2021). A site's number counts its element's sites in the structure's order.", "Our tests had no ²H. Where water or a CH₃, NH₃ or NH₄ group turns, a measured coupling is an average, and can be far smaller.", "The remaining notes are on the crystal's structure and ground state.", "The gap in r²SCAN+rVV10 is typically 20 to 30% too narrow, by our tests."], "caution": "Some of these results are doubtful; see the notes after them.", "structure": {"cell": {"a": 14.459, "b": 9.22, "c": 14.057, "beta": 115.59}, "sites": [["Na", "4c", 0.25, 0.25, 0], ["Na", "4e", 0, 0.1712, 0.25], ["Ca", "4e", 0, 0.7468, 0.25], ["H", "8f", 0.0384, 0.3098, 0.9726], ["H", "8f", 0.0535, 0.0218, 0.9197], ["H", "8f", 0.065, 0.0359, 0.6279], ["H", "8f", 0.0838, 0.4404, 0.9403], ["H", "8f", 0.145, 0.5026, 0.7994], ["H", "8f", 0.1375, 0.4378, 0.6971], ["H", "8f", 0.199, 0.0685, 0.8273], ["H", "8f", 0.2173, 0.215, 0.7826], ["P", "8f", 0.1999, 0.2368, 0.5426], ["O", "8f", 0.0074, 0.0422, 0.6469], ["O", "8f", 0.0818, 0.3335, 0.937], ["O", "8f", 0.0952, 0.4597, 0.7338], ["O", "8f", 0.1831, 0.1727, 0.8232], ["S", "8f", 0.0642, 0.326, 0.4471], ["S", "8f", 0.1885, 0.0209, 0.5653], ["S", "8f", 0.2222, 0.1633, 0.316]], "relaxed_in": "r²SCAN+rVV10", "starting_structure": "a measured one from the Crystallography Open Database"}, "values": {"sites": {"Na1": {"Vzz_1e21_V_per_m2": 1.72, "asymmetry": 0.52, "Vzz_axis": "at 90° to its shortest bond (to O)", "isotope": "23Na", "quadrupole_coupling_size_MHz": 4.32, "highest_NQR_line_MHz": 2.25}, "Na2": {"Vzz_1e21_V_per_m2": -0.35, "asymmetry": 0.8, "Vzz_axis": "at 55° to its shortest bond (to O)", "isotope": "23Na", "quadrupole_coupling_size_MHz": 0.89, "highest_NQR_line_MHz": 0.489}, "Ca": {"Vzz_1e21_V_per_m2": -1.39, "asymmetry": 0.99, "isotope": "43Ca", "quadrupole_coupling_size_MHz": 1.37, "highest_NQR_line_MHz": 0.264}, "H1": {"Vzz_1e21_V_per_m2": 3.5, "asymmetry": 0.11, "isotope": "2H", "quadrupole_coupling_size_MHz": 0.242, "highest_NQR_line_MHz": 0.188}, "H2": {"Vzz_1e21_V_per_m2": 3.32, "asymmetry": 0.12, "isotope": "2H", "quadrupole_coupling_size_MHz": 0.229, "highest_NQR_line_MHz": 0.179}, "H3": {"Vzz_1e21_V_per_m2": 3.58, "asymmetry": 0.11, "isotope": "2H", "quadrupole_coupling_size_MHz": 0.248, "highest_NQR_line_MHz": 0.193}, "H4": {"Vzz_1e21_V_per_m2": 3.33, "asymmetry": 0.13, "isotope": "2H", "quadrupole_coupling_size_MHz": 0.23, "highest_NQR_line_MHz": 0.18}, "H5": {"Vzz_1e21_V_per_m2": 3.8, "asymmetry": 0.12, "isotope": "2H", "quadrupole_coupling_size_MHz": 0.263, "highest_NQR_line_MHz": 0.205}, "H6": {"Vzz_1e21_V_per_m2": 3.75, "asymmetry": 0.12, "isotope": "2H", "quadrupole_coupling_size_MHz": 0.259, "highest_NQR_line_MHz": 0.202}, "H7": {"Vzz_1e21_V_per_m2": 3.41, "asymmetry": 0.11, "isotope": "2H", "quadrupole_coupling_size_MHz": 0.235, "highest_NQR_line_MHz": 0.183}, "H8": {"Vzz_1e21_V_per_m2": 3.48, "asymmetry": 0.11, "isotope": "2H", "quadrupole_coupling_size_MHz": 0.241, "highest_NQR_line_MHz": 0.187}, "P": {"Vzz_1e21_V_per_m2": 0.91, "asymmetry": 0.95}, "O1": {"Vzz_1e21_V_per_m2": -13.3, "asymmetry": 0.81, "isotope": "17O", "quadrupole_coupling_size_MHz": 8.23, "highest_NQR_line_MHz": 2.24}, "O2": {"Vzz_1e21_V_per_m2": -13.0, "asymmetry": 0.81, "isotope": "17O", "quadrupole_coupling_size_MHz": 8.06, "highest_NQR_line_MHz": 2.2}, "O3": {"Vzz_1e21_V_per_m2": -14.2, "asymmetry": 0.79, "isotope": "17O", "quadrupole_coupling_size_MHz": 8.81, "highest_NQR_line_MHz": 2.41}, "O4": {"Vzz_1e21_V_per_m2": -13.1, "asymmetry": 0.82, "isotope": "17O", "quadrupole_coupling_size_MHz": 8.13, "highest_NQR_line_MHz": 2.21}, "S1": {"Vzz_1e21_V_per_m2": 19.0, "asymmetry": 0.13, "isotope": "33S", "quadrupole_coupling_size_MHz": 31.8, "highest_NQR_line_MHz": 16.0}, "S2": {"Vzz_1e21_V_per_m2": 18.6, "asymmetry": 0.13, "isotope": "33S", "quadrupole_coupling_size_MHz": 31.2, "highest_NQR_line_MHz": 15.7}, "S3": {"Vzz_1e21_V_per_m2": 18.7, "asymmetry": 0.12, "isotope": "33S", "quadrupole_coupling_size_MHz": 31.4, "highest_NQR_line_MHz": 15.8}}}, "ground_state": {"method": "r²SCAN+rVV10", "program": "dft", "energy_above_hull_meV_per_atom": 12, "magnetic_order": "none"}, "notes_on_the_results": {"notes": ["Where the asymmetry is near 1, Vzz's sign and axis say little."]}, "run_times": {"this_property": ["r²SCAN+rVV10 single point with electric field gradients (70 atoms, 63 k-points): 29 s on 16 vCPUs (AMD EPYC)."]}}